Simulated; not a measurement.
{"formula": "AuScAs2O7", "space_group": "C2", "property": "electric field gradients and quadrupole couplings", "method": {"name": "r²SCAN", "program": "dft", "known_error": "These runs use's own PAW data, which differ from the ground state's."}, "notes": ["The gradients are for atoms at rest. Vzz is the tensor's principal value of largest size. A coupling is the size of eQVzz/h, for the isotope's tabulated quadrupole moment Q (Stone, IAEA, INDC(NDS)-0833, 2021). A site's number counts its element's sites in the structure's order.", "Spin–orbit coupling is left out, which can move the gradients at and beside Au. In our tests it moved some heavy elements' by next to nothing, and Bi's in Bi₂Se₃ by over half.", "The remaining notes are on the crystal's structure and ground state.", "In our tests on compounds of Rh, Ir, Pd, Pt or Au with oxygen or a halogen, the gap in r²SCAN was typically 30 to 50% narrower than HSE06's, which may itself be too wide.", "With spin–orbit coupling a gap in r²SCAN is usually too narrow, so it needn't be nearer the real one than the gap without."], "caution": "Some of these results are doubtful; see the notes after them.", "values": {"sites": {"Au": {"Vzz_1e21_V_per_m2": -24.7, "asymmetry": 0.17, "Vzz_axis": "at 14° to its shortest bond (to O)", "isotope": "197Au", "quadrupole_coupling_size_MHz": 327, "highest_NQR_line_MHz": 164}, "Sc": {"Vzz_1e21_V_per_m2": -1.85, "asymmetry": 0.23, "isotope": "45Sc", "quadrupole_coupling_size_MHz": 9.87, "highest_NQR_line_MHz": 2.1}, "As": {"Vzz_1e21_V_per_m2": 12.3, "asymmetry": 0.82, "isotope": "75As", "quadrupole_coupling_size_MHz": 92.4, "highest_NQR_line_MHz": 51.1}, "O1": {"Vzz_1e21_V_per_m2": 15.4, "asymmetry": 0.48, "isotope": "17O", "quadrupole_coupling_size_MHz": 9.56, "highest_NQR_line_MHz": 2.76}, "O2": {"Vzz_1e21_V_per_m2": 14.2, "asymmetry": 0.1, "isotope": "17O", "quadrupole_coupling_size_MHz": 8.81, "highest_NQR_line_MHz": 2.64}, "O3": {"Vzz_1e21_V_per_m2": 14.1, "asymmetry": 0.1, "isotope": "17O", "quadrupole_coupling_size_MHz": 8.71, "highest_NQR_line_MHz": 2.61}, "O4": {"Vzz_1e21_V_per_m2": 11.4, "asymmetry": 0.85, "isotope": "17O", "quadrupole_coupling_size_MHz": 7.07, "highest_NQR_line_MHz": 1.92}}}, "structure": {"cell": {"a": 7.041, "b": 8.383, "c": 5.055, "beta": 101.44}, "sites": [["Au", "2a", 0, 0, 0], ["Sc", "2a", 0, 0.5478, 0], ["As", "4c", 0.2157, 0.2144, 0.4273], ["O", "2b", 0, 0.1367, 0.5], ["O", "4c", 0.1284, 0.7264, 0.2795], ["O", "4c", 0.1634, 0.3809, 0.2514], ["O", "4c", 0.2217, 0.5634, 0.7671]], "relaxed_in": "r²SCAN", "starting_structure": "a calculated one from the Open Quantum Materials Database"}, "ground_state": {"method": "r²SCAN", "program": "dft", "energy_above_hull_meV_per_atom": 104, "magnetic_order": "none"}, "notes_on_the_results": {"notes": ["By Löwdin's projections in the DFT code, Au's d orbitals hold 9.74 electrons, and dxy + dx²−y² − (dxz + dyz)/2 − dz² is +0.20, with z along the axis of Vzz. These counts move charge from anions to cations, so they compare only between sites with like neighbours, and to about 0.03 electron. A positive imbalance makes Vzz more positive, but uneven p orbitals, which aren't counted, often outweigh it.", "The gradient at Au is less sure than the known error says. Those of linear gold(I) were 11 to 38% too small, and those of square-planar gold(III) up to 1.9 mm/s off, most of all where the measured one is near zero.", "Where the asymmetry is near 1, Vzz's sign and axis say little.", "The remaining notes are on the crystal's structure and ground state.", "The crystal's relaxation moved far from the starting structure."]}, "run_times": {"this_property": ["r²SCAN single point with electric field gradients (11 atoms, 288 k-points): 53 s on 4 vCPUs (Intel Xeon).", "r²SCAN single point (11 atoms, 288 k-points): 54 s on 4 vCPUs (AMD EPYC).", "Together these used 7.1 vCPU-minutes."]}}